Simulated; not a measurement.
{"formula": "TlAgMnBr4", "space_group": "P2_1/m", "property": "effective masses", "method": {"name": "r²SCAN+U+rVV10 without spin–orbit coupling or phonons, as the bare bands' conductivity masses, averaged over each edge's carriers at 300 K", "program": "The DFT code and BoltzTraP2 26.3.1", "known_error": "We have no test on magnets, whose masses depend strongly on the functional and the U."}, "notes": ["A carrier's mass is the harmonic mean over directions.", "The distance to the next band is the least at one k-point, among the states within 0.1 eV of the edge.", "Spin–orbit coupling on its heavy atoms can change the masses markedly.", "The moments are held in their order, which a real crystal may have lost at 300 K. Another order, even of nearly the same energy, can halve or double a heavy mass.", "These masses can depend strongly on the U, and with the same U two codes differed by a quarter in one of our tests. Real carriers in such a crystal may hop as small polarons, which are left out.", "Coordinates of k are in the reciprocal axes of the conventional cell.", "The remaining notes are on the crystal's structure and ground state.", "In our tests on five chlorides and bromides, the gap in r²SCAN with a U was up to 1.5 eV too narrow.", "With spin–orbit coupling a gap in r²SCAN+U+rVV10 is usually too narrow, so it needn't be nearer the real one than the gap without.", "r²SCAN+U+rVV10 can choose the wrong magnetic order, or give one to a crystal that really has none."], "caution": "Some of these results are doubtful; see the notes after them.", "structure": {"cell": {"a": 6.507, "b": 7.354, "c": 8.937, "beta": 104.37}, "sites": [["Tl", "2e", 0.2127, 0.25, 0.0467], ["Ag", "2e", 0.1718, 0.25, 0.5256], ["Mn", "2e", 0.7656, 0.25, 0.6734], ["Br", "2e", 0.5145, 0.25, 0.4136], ["Br", "2e", 0.6338, 0.25, 0.9113], ["Br", "4f", 0.0447, -0.0014, 0.7198]], "relaxed_in": "r²SCAN+U+rVV10 (U = 1.7 eV on Mn)", "starting_structure": "a calculated one from the Alexandria database"}, "values": {"electron_mass_mₑ": 0.54, "electron_masses_by_direction_mₑ": {"at 2° from [10−1]": 0.41, "along b": 0.46, "at 20° from [101]": 1.0}, "electron_density_of_states_mass_mₑ": 0.56, "effective_density_of_conduction_states_at_300_K_per_cm3": 1e+19, "conduction_bottom_at": "zone-boundary point k = (0, 0, 0.5)", "distance_to_the_next_conduction_band_of_its_spin_eV": 0.19, "hole_mass_mₑ": 2.0, "hole_masses_by_direction_mₑ": {"along b": 0.77, "at 3° from c": 5.1, "at 3° from the normal to the bc plane": 37}, "hole_density_of_states_mass_mₑ": 4.7, "effective_density_of_valence_states_at_300_K_per_cm3": 2.6e+20, "valence_top_at": "Γ", "distance_to_the_next_valence_band_of_its_spin_eV": 0.15}, "ground_state": {"method": "r²SCAN+U+rVV10", "program": "dft", "energy_above_hull_meV_per_atom": 71, "magnetic_order": "antiferromagnetic"}, "notes_on_the_results": {"notes": ["HSE06 puts the valence top near k = (0, 0.33, 0.5), so the holes' masses may differ from these.", "The remaining notes are on the crystal's structure and ground state.", "In rougher runs, whose k-points may differ, another magnetic order lies only 1.7 meV per Mn above the one that is given, and has a gap in r²SCAN+U+rVV10 that is about 0.3 eV wider."]}, "run_times": {"this_property": ["r²SCAN+U+rVV10 single point with band energies, 6 runs (14 atoms, 90 k-points, spin-polarised): from 68 s (bands at 37 k-points) to 4.3 min (bands at 259 k-points) on 16 vCPUs (Intel Xeon), summing to 13 min.", "BoltzTraP2, band interpolation and Boltzmann transport (14 atoms, 12 bands, 586 irreducible k-points): 27 s on 4 vCPUs (Intel Xeon).", "Together these used 3.6 vCPU-hours."]}}